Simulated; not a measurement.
{"formula": "LiZn2GaCl6", "space_group": "C2/c", "property": "orbital make-up of the electronic states", "method": {"name": "r²SCAN+rVV10, with Löwdin's projections of the states", "program": "our DFT code", "known_error": "In our tests on 61 crystals, our DFT code and VASP agreed within 0.05 eV on a centre and 1 point on a share nine times in ten, but another choice of orbitals often changes a share by 10 to 60% of itself, and typically moves a centre by 0.1 eV, or by 0.3 for an early metal's d and 0.7 for a metal's p."}, "notes": ["Our DFT code projects the states on free atoms' orbitals, made orthogonal by Löwdin's method, and our own script averages over energy, so counts and shares are approximate.", "A shell's centre is the mean energy of the middle 80% of its filled states, over all its element's atoms, and its marks are the means around their 10% and 90% points. Its count includes its share of the bonds, so a formally empty shell has one too.", "In our tests against measurement (in arXiv:1505.05245 and arXiv:2007.11150), r²SCAN put the d states of Zn and Cd 1.6 to 3.2 eV too high.", "Energies are from the valence-band top, and states are counted down to −17 eV. A shell may have gaps between its marks, so its centre is a mean and needn't be a level. Weight in a distant band can pull a mark far out, and the centre too.", "The shares of the highest filled and the lowest empty state are means over any states that are degenerate with them. Those within 0.3 eV can differ, since a flatter band nearby can outweigh that state.", "The remaining notes are on the crystal's structure and ground state.", "The gap of a halide in r²SCAN+rVV10 is typically 25 to 35% too narrow, by our tests."], "caution": "Some of these results are doubtful; see the notes after them.", "values": {"filled_shells": {"Zn 3d": {"electrons_per_atom": 10.0, "centre_eV": -6.42, "lower_mark_eV": -6.7, "upper_mark_eV": -5.0}, "Ga 4s": {"electrons_per_atom": 1.9, "centre_eV": -2.56, "lower_mark_eV": -5.4, "upper_mark_eV": -0.2}, "Ga 4p": {"electrons_per_atom": 0.8, "centre_eV": null, "lower_mark_eV": null, "upper_mark_eV": -2.3}, "Cl 3p": {"electrons_per_atom": 5.6, "centre_eV": -2.95, "lower_mark_eV": -5.3, "upper_mark_eV": -1.8}}, "shares_within_0.3_eV_of_the_valence_band_top_percent": {"Cl 3p": 52, "Ga 4s": 45, "Zn 3d": 1, "the rest": 2}, "shares_within_0.3_eV_of_the_conduction_band_bottom_percent": {"Ga 4p": 33, "Cl 3p": 12, "Ga 4s": 1, "the rest": 53}, "shares_of_the_highest_filled_state_percent": {"Cl 3p": 54, "Ga 4s": 45, "the rest": 1}, "shares_of_the_lowest_empty_state_percent": {"Ga 4p": 31, "Cl 3p": 11, "Ga 4s": 1, "the rest": 57}}, "structure": {"cell": {"a": 12.958, "b": 11.648, "c": 7.084, "beta": 110.99}, "sites": [["Li", "4e", 0, 0.1979, 0.25], ["Zn", "8f", 0.1922, 0.4282, 0.7067], ["Ga", "4e", 0, 0.8581, 0.25], ["Cl", "8f", 0.1313, 0.2605, 0.5524], ["Cl", "8f", 0.1209, 0.0632, 0.1658], ["Cl", "8f", 0.1303, 0.4261, 0.9766]], "relaxed_in": "r²SCAN+rVV10", "starting_structure": "a calculated one from the Alexandria database"}, "ground_state": {"method": "r²SCAN+rVV10", "program": "our DFT code", "energy_above_hull_meV_per_atom": 88, "magnetic_order": "none"}, "notes_on_the_results": {"notes": ["Part of Ga 4p lies far down, among the s bands, which pull its lower mark down to −15.4 eV, and can pull its centre too, which comes out at −5.63 eV, so neither is given as a value.", "The rest of the states lies in shells that aren't named, such as most elements' outer s, or in no orbital, as between the atoms. At the conduction-band bottom it is so large that the named shells are a poor description. Most metals' empty p shells aren't projected on, so their neighbours' counts and shares take in part of that weight."]}, "run_times": {"this_property": ["Our DFT code, r²SCAN+rVV10 single point with density of states (20 atoms, 36 k-points, 441-point k-mesh for the density of states): 68 s on 16 vCPUs (Intel Xeon)."]}}